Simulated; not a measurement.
{"formula": "Mn3O4", "space_group": "I4_1/amd", "property": "how the gap and the moments change with volume and pressure", "method": {"name": "a calculation under pressure, starting from the crystal as relaxed in revPBE+D3", "program": "our DFT code", "run_in": "revPBE+D3", "as_run": ["Our DFT code calculated the response to pressure, in revPBE+D3."], "in_general": "The crystal is held at 2% less and more volume, or 1% if its gap is narrow, with its shape and atoms relaxed, in the ground state's own method and magnetic order. The gap is that method's own, and not a hybrid's. No slope counts where the two sides differ widely, as when another band edge or spin state takes over. Our DFT code or VASP gives each cell's forces, stress, moments and levels. Our DFT code relaxes the atoms, and our own scripts do so for VASP, whose stress they correct for its cutoff. They also choose the cells and take differences."}, "caution": "Some of these results are doubtful; see the notes after them.", "values": {"gap's_slope_with_the_logarithm_of_the_volume_in_eV": 2.88, "gap's_slope_with_pressure_in_meV_per_GPa": -23.9, "least_direct_gap's_slope_with_the_logarithm_of_the_volume_in_eV": 2.96, "growth_of_the_moments_for_1%_more_volume_in_%": 0.29, "bulk_modulus_under_hydrostatic_pressure_in_GPa": 120}, "structure": {"origin_choice": 2, "cell": {"a": 5.736, "c": 9.476}, "sites": [["Mn", "4a", 0, 0.75, 0.125], ["Mn", "8d", 0, 0, 0.5], ["O", "16h", 0, 0.0242, 0.2562]], "relaxed_in": "revPBE+D3", "starting_structure": "a measured one from the Crystallography Open Database"}, "notes_on_the_results": {"notes": ["Our DFT code calculated the response to pressure, in revPBE+D3.", "Under pressure: with 2% less and more volume (steps of 0.02 in ln V), and the shape and atoms relaxed, in the same magnetic order, the pressure changes by +2.54 and −2.28 GPa, which is a bulk modulus of 120 GPa. Each 1% of volume changes a by 0.21% and c by 0.57%.", "The revPBE+D3 gap changes by −58 meV when squeezed and by +57 meV when stretched, so dE/d ln V is 2.88 eV and dE/dP is −23.9 meV per GPa.", "The least direct gap changes by −60 meV when squeezed and by +59 meV when stretched, so its dE/d ln V is 2.96 eV and its dE/dP is −24.6 meV per GPa.", "The integral of the spin density's size, which is 1.73 μB per atom, changes by −0.60% when squeezed and by +0.55% when stretched, so d ln m/d ln V is 0.29."], "on_the_method": {"caveats": ["D3's coefficients change steeply with this crystal's size, which may have given it a false cell, energy, modulus or magnetic order."]}}, "run_times": {"this_calculation": ["Our DFT code, revPBE+D3 relaxation in a fixed cell, 8 runs (14 atoms, 245 k-points, spin-polarised): from 37 s (3 steps) to 3.4 min (5 steps) on 16 vCPUs, summing to 12 min.", "Our DFT code, revPBE+D3 single point with band energies, 3 runs (14 atoms, 245 k-points, bands at 78 k-points, spin-polarised): 20 to 78 s each on 16 vCPUs, summing to 2.0 min.", "Together these used 3.6 vCPU-hours."]}}